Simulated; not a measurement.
{"property": "XPS core-level shifts at a defect", "host": "litharge-type SnO", "formula": "SnO", "space_group": "P4/nmm", "defect": "K on a site of Sn next to an interstitial H", "symbol": "K_Sn–H_i(0)", "charge": 0, "series": ["Core-level shifts of K in litharge-type SnO", "Core-level shifts of the host's atoms around a guest on a site of Sn next to an interstitial H in litharge-type SnO"], "method": "Every value is calculated by DFT, and not measured, in the plane-wave PAW program VASP 6.6.1. The cell has 120 sites, on a lattice from r²SCAN in our DFT code, with one mean-value k-point, a cutoff of 410 eV and the PAW files H, K_sv, O and Sn_d. The start is the lowest state of this charge in an earlier search of many sites, shapes and spins, in r²SCAN and HSE06. Its relaxation is in the meta-GGA r²SCAN, as a closed shell. That state's bonds, charges and core levels are used to choose at most three atoms, within 5.5 Å of the defect. On that structure, r²SCAN, the screened hybrid HSE06 and the GGA PBEsol give each one's binding energy as the difference of two total energies (ΔSCF), without and with a whole core hole. Its electron leaves the cell, the valence electrons relax, and the atoms and the other core electrons are held. The hole has no spin, and there is no spin–orbit coupling. Such an energy holds a constant of the PAW file, so only its shift is given, from a reference in the same supercell. Our own code aligns each cell with the perfect one by its far atoms' core levels, and takes out the potential of a charged defect's images, as Kumagai and Oba's point charges (Phys. Rev. B 89, 195205) in the crystal's calculated static permittivity. Bader charges are from critic2, with the smooth valence density summed in the whole density's basins, so they can differ from all-electron ones. The warm-ups start from neutral atoms' density, which in a charged cell draws a harmless warning from VASP's mixer (BRMIX).", "definitions": "A positive shift is to a higher binding energy. It's that between two peaks of one sample, with one Fermi level, in the limit of few defects. A defect that moves the Fermi level also moves all the peaks together, which isn't counted. A charged defect's own potential is counted, with no screening by free carriers or by a nearby defect of the other sign. The initial-state part is from the Kohn–Sham core level in the ground state, and the screening part is the rest, which is negative where the electrons screen the hole better than at the reference. The final state is the one that an SCF with a closed shell reached, and there are no satellites, widths or intensities. Few atoms lie beside a dilute defect, so a shift doesn't show that its peak could be seen. A small v is a vacancy.", "lab_check": "This method missed its lab check, whose mark was a mean miss of 25%. On 36 shifts of a host's atom with one or two known bonds changed, r²SCAN's mean miss was 0.63 eV, or 56% of the measured shifts' mean size (59% in HSE06 and 52% in PBEsol). Of the 34 that were measured at 0.3 eV or more, it gave 33 the right sign and 1 almost no shift, but it gave the smaller shift of Si–H in silicon the wrong sign. All are lines of O, C, Si, Ge or As, so no metal's line was checked, and none was measured at a lone defect in a bulk crystal. They are of the same bond at a surface, at an interface or in a film, where its strain, screening and charge differ. Our shift was too large in 13 of the 14 where our defect was charged (mostly O–H), and too small in 15 of the 22 where it was neutral. On 6 shifts between two forms of a guest, mostly in heavily doped or implanted samples, r²SCAN's mean miss was 2.55 eV (89%), with every sign right. Most of that miss is from two shifts in SiO₂ between forms of opposite charge, which it made about 2.5 times too large.", "known_error": "In our tests in r²SCAN, a cell about twice as large moved 35 shifts at 16 charged defects by a mean 0.02 eV (1.5% of their mean size) and at most 0.08, and 12 shifts at 6 neutral ones by a mean 0.04 eV (6%) and at most 0.15, at a deep defect in silicon. A cutoff of 600 eV with harder PAW files for the light elements moved 20 shifts by a mean 0.01 eV (0.7%). Like atoms' core levels in the perfect cells differ by up to 0.04 eV, and mostly by under 0.01, so a shift of under 0.1 eV means little. Searching 61 defects again, with three times the random moves, found a lower state at 7 of their 183 stable charges (4%).", "notes": ["H has no core level."], "lines": [{"line": "K 2p", "atom": "K2", "which": "the defect's own K", "neighbours_in_r²SCAN": "4 O at 2.60 to 2.79 Å", "Bader_charge_in_r²SCAN_e": 0.81, "against": "the line of K_Sn(-1) in the same crystal", "shift_eV": {"r²SCAN": 0.48, "HSE06": 0.48, "PBEsol": 0.46}, "agreement_between_methods": "The three methods agree on the sign. They span 0.02 eV, or 4% of their mean size.", "parts_in_r²SCAN_eV": {"initial_state": 0.42, "screening": 0.06}, "alignment_and_images_included_in_r²SCAN_eV": 0.17, "reference_sites_in_r²SCAN": [{"neighbours": "4 O at 2.61 to 2.62 Å", "Bader_charge_e": 0.8}]}, {"line": "O 1s", "atom": "O3", "which": "an O that is bonded to H, and is on or near a site of its own, 1.0 Å from the nearest part of the defect", "neighbours_in_r²SCAN": "1 H at 0.98 Å, 3 Sn at 2.28 to 2.39 Å and 1 K at 2.79 Å", "Bader_charge_in_r²SCAN_e": -1.32, "against": "the line of O in the perfect crystal", "shift_eV": {"r²SCAN": 1.4, "HSE06": 1.41, "PBEsol": 1.27}, "agreement_between_methods": "The three methods agree on the sign. They span 0.14 eV, or 10% of their mean size.", "parts_in_r²SCAN_eV": {"initial_state": 0.79, "screening": 0.61}, "alignment_and_images_included_in_r²SCAN_eV": -0.08, "reference_sites_in_r²SCAN": [{"neighbours": "4 Sn at 2.23 Å", "Bader_charge_e": -1.32}]}, {"line": "O 1s", "atom": "O6", "which": "of the O at and around the defect, the one with the largest negative initial-state shift, which is on or near a site of its own, 2.6 Å from the nearest part of the defect", "neighbours_in_r²SCAN": "3 Sn at 2.14 to 2.16 Å and 1 K at 2.60 Å", "Bader_charge_in_r²SCAN_e": -1.31, "against": "the line of O in the perfect crystal", "shift_eV": {"r²SCAN": -0.39, "HSE06": -0.39, "PBEsol": -0.37}, "agreement_between_methods": "The three methods agree on the sign. They span 0.02 eV, or 5% of their mean size.", "parts_in_r²SCAN_eV": {"initial_state": -0.53, "screening": 0.14}, "alignment_and_images_included_in_r²SCAN_eV": -0.08, "reference_sites_in_r²SCAN": [{"neighbours": "4 Sn at 2.23 Å", "Bader_charge_e": -1.32}]}], "structure_in_r²SCAN": {"shape": "One H lies between the sites, with 1 O at 0.98 Å. One K lies on a 4-fold site of Sn, with 4 O at 2.60 to 2.79 Å. Those two atoms are 3.77 Å apart.", "largest_force_eV_per_Å": 0.04, "triplet_above_the_closed_shell_at_this_structure_and_k_point_eV": 0.82, "nearest_and_most_shifted_atoms": {"columns": "atom, x, y and z (Å from the defect's middle), Bader charge (e), and initial-state shift (eV; K 2p, O 1s and Sn 3d) from its own site in the perfect crystal, or for one of the defect's own atoms from its reference", "rows": ["H1 0.007 -1.314 -1.349 +0.57 –", "K2 -0.007 1.315 1.349 +0.81 +0.42", "O3 0.017 -0.707 -0.574 -1.32 +0.79", "Sn4 -2.249 -0.376 -1.242 +1.30 +0.03", "Sn5 2.271 -0.381 -1.245 +1.31 +0.01", "O6 -0.014 3.435 -0.147 -1.31 -0.53", "Sn7 0.018 -2.297 1.055 +1.30 +0.15", "O8 2.143 1.386 -0.106 -1.31 -0.37", "O9 -2.157 1.404 -0.108 -1.31 -0.34", "O10 -1.999 -2.280 0.001 -1.32 -0.11", "O11 2.043 -2.266 0.007 -1.32 -0.09", "Sn12 0.042 -2.289 -3.839 +1.32 +0.06", "O13 0.024 -4.112 -0.033 -1.32 +0.11", "Sn14 -1.921 -4.175 -1.179 +1.31 +0.01", "Sn15 1.963 -4.171 -1.180 +1.31 +0.01", "Sn16 1.926 -0.433 3.836 +1.31 +0.05", "Sn17 1.888 3.290 -1.167 +1.32 -0.20", "Sn18 -1.904 3.308 -1.157 +1.32 -0.17", "Sn19 0.002 5.166 1.110 +1.31 -0.24", "O20 1.943 5.203 0.002 -1.31 -0.21"]}, "references": {"K_Sn(-1)": "One K lies 0.31 Å from a 4-fold site of Sn, with 4 O at 2.61 to 2.62 Å."}, "primitive_cell_Å": ["3.8079 0.0000 0.0000", "0.0000 3.8079 0.0000", "0.0000 0.0000 4.9387"], "supercell_matrix": [[-1, -2, 2], [2, 1, 2], [-2, 3, 0]], "nearest_image_Å": 13}, "run_times": ["r²SCAN relaxation in VASP, with core levels and a triplet's single point, 2 runs (120 to 121 atoms): 591 to 932 s each on 16 vCPUs (AMD EPYC).", "r²SCAN relaxation of the perfect cell in VASP, with core levels (120 atoms): 358 s on 16 vCPUs (Intel Xeon).", "r²SCAN single point in VASP, and its Bader charges in critic2, 3 runs (120 to 121 atoms): 309 to 452 s each on 16 vCPUs (AMD EPYC, Intel Xeon).", "r²SCAN single points without a core hole and with each, in VASP, from a semilocal warm-up, 3 runs (120 to 121 atoms): 840 to 1,772 s each on 16 vCPUs (AMD EPYC, Intel Xeon).", "HSE06 single point without a core hole, in VASP, from a semilocal warm-up, 3 runs (120 to 121 atoms): 1,122 to 1,658 s each on 16 vCPUs (AMD EPYC, Intel Xeon).", "HSE06 single point with a core hole, in VASP, from a semilocal warm-up, 5 runs (120 to 121 atoms): 1,487 to 1,837 s each on 16 vCPUs (AMD EPYC, Intel Xeon).", "PBEsol single points without a core hole and with each, in VASP, from a semilocal warm-up, 3 runs (120 to 121 atoms): 269 to 678 s each on 16 vCPUs (AMD EPYC, Intel Xeon).", "PBEsol single point without a core hole, in VASP, from a semilocal warm-up (120 atoms): 191 s on 16 vCPUs (AMD EPYC)."]}